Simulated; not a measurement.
{"formula": "Sc5Rh2Ga5", "space_group": "Immm", "property": "plasma frequency and Fermi velocity", "method": {"name": "r²SCAN", "program": "The DFT code and BoltzTraP2 26.3.1", "known_error": "In our tests on 28 metals, its plasma frequencies missed the measured ones by 13% in the median and were mostly too high, most of all in the magnets Fe and FeSn, at 1.7 and 2.6 times the measured."}, "notes": ["BoltzTraP2 interpolated the bands from 1642 irreducible k-points. The sums over the Fermi surface are at 300 K, without spin–orbit coupling. The plasma frequency is Drude's, unscreened. All electrons are taken to have one mean free path λ, which isn't calculated. Correlations that make electrons heavier are left out."], "values": {"plasma_frequency_eV": 2.27, "rms_fermi_velocity_1e5_m_per_s": 2.11, "resistivity_times_mean_free_path_1e-16_ohm_m2": 23.3, "lowest_plasma_frequency_eV": 1.85, "highest_plasma_frequency_eV": 2.73, "resistivity_times_mean_free_path_along_best_axis_1e-16_ohm_m2": 16.2, "resistivity_times_mean_free_path_along_worst_axis_1e-16_ohm_m2": 32.5}, "structure": {"cell": {"a": 4.384, "b": 8.76, "c": 11.235}, "sites": [["Sc", "2a", 0, 0, 0], ["Sc", "8l", 0, 0.3123, 0.1483], ["Rh", "4j", 0.5, 0, 0.1538], ["Ga", "2c", 0.5, 0.5, 0], ["Ga", "4h", 0, 0.2888, 0.5], ["Ga", "4i", 0, 0, 0.2612]], "relaxed_in": "r²SCAN", "starting_structure": "a calculated one from the Alexandria database"}, "ground_state": {"method": "r²SCAN", "program": "dft", "energy_above_hull_meV_per_atom": 35, "magnetic_order": "none"}, "notes_on_the_results": {"notes": ["The plasma frequency is 2.73 eV along b, 2.14 along c and 1.85 along a, with a root mean square of 2.27. On their own k-mesh, these sums have 0.80 states per eV and atom at the Fermi level.", "The resistivity times λ is 16.2 × 10⁻¹⁶ Ω m² along b, 27.6 along c and 32.5 along a, with a harmonic mean of 23.3."]}, "run_times": {"this_property": ["r²SCAN single point with band energies, 7 runs (12 atoms, 288 k-points): from 6 s (bands at 78 k-points) to 62 s (bands at 1,642 k-points) on 16 vCPUs (AMD EPYC), summing to 3.3 min.", "BoltzTraP2, band interpolation and Boltzmann transport, 4 runs (12 atoms, 7 bands): from 3 s (78 irreducible k-points) to 17 s (1,642 irreducible k-points) on 4 vCPUs (AMD EPYC), summing to 28 s.", "Together these used 54 vCPU-minutes."]}}